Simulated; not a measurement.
{"formula": "Nb2O5", "space_group": "C2/c", "property": "elastic stiffness", "method": {"name": "r²SCAN, from the stresses under strains of about 1% with the atoms relaxed, at 0 K", "program": "dft", "known_error": "In our tests of r²SCAN on semiconductors and insulators without moments, the bulk modulus was typically 6% from the measured one (167 crystals), and the shear modulus 4%, mostly too high (57)."}, "notes": ["The constants are the independent ones, in Voigt's notation, with x along a and y in the plane of a and b.", "The first three moduli are a polycrystal's, as Hill's means of Reuss's and Voigt's bounds, and they give the sound speeds and the Debye temperature. The hydrostatic bulk modulus is a single crystal's, in the limit of zero pressure. The minimum conductivity is Cahill's estimate of what vibrations alone would carry in the same solid fully disordered, at high temperature, and isn't the crystal's.", "An elastically stable crystal can still have unstable vibrations.", "The remaining notes are on the crystal's structure and ground state.", "In a wide-gap oxide of Ti, V, Nb, Ta, Mo or W, the gap in r²SCAN is typically 0 to 15% below the measured edge of absorption, by our tests."], "structure": {"cell": {"a": 12.795, "b": 4.893, "c": 5.578, "beta": 104.56}, "sites": [["Nb", "8f", 0.1403, 0.2423, 0.251], ["O", "4e", 0, 0.1057, 0.25], ["O", "8f", 0.1099, 0.4453, 0.9733], ["O", "8f", 0.2055, 0.07, 0.628]], "relaxed_in": "r²SCAN", "starting_structure": "a measured one from the Crystallography Open Database"}, "values": {"bulk_modulus_GPa": 122, "shear_modulus_GPa": 63.5, "young_modulus_GPa": 162, "poisson_ratio": 0.28, "elastically_stable": true, "elastic_constants_GPa": {"C11": 300, "C12": 97.5, "C13": 81.7, "C22": 208, "C23": 78.6, "C33": 174, "C44": 87.1, "C55": 51.5, "C66": 54.8, "C15": -29.1, "C25": -22.3, "C35": -31.2, "C46": -10.2}, "density_g_per_cm3": 5.22, "hydrostatic_bulk_modulus_GPa": 110, "bulk_modulus_bounds_GPa": [110, 133], "shear_modulus_bounds_GPa": [60.0, 67.0], "universal_anisotropy_index": 0.79, "bulk_over_shear_modulus": 1.92, "young_moduli_along_x_y_z_GPa": [238, 158, 128], "linear_compressibilities_along_x_y_z_per_TPa": [1.64, 2.83, 4.59], "longitudinal_sound_speed_km_per_s": 6.29, "transverse_sound_speed_km_per_s": 3.49, "mean_sound_speed_km_per_s": 3.88, "debye_temperature_K": 504, "minimum_lattice_thermal_conductivity_W_per_m_K": 1.4}, "measured": ["Measured on Nb2O5 (P2/m): Poisson's ratio 0.32 (polycrystal, 295 K, sonic resonance).", "Measured on Nb2O5 (phase not stated): Young's modulus 171 GPa (ceramic, 298 K, extrapolated to zero porosity).", "Measured on Nb2O5 (phase not stated): Young's modulus 150 GPa (ceramic, 293 K, hot pressed, approximate value).", "Measured on Nb2O5 (phase not stated): Young's modulus 180 GPa (298 K).", "Measured: density 5.29 g/cm³ (B, X-ray).", "Measured on Nb2O5 (P2/m): shear modulus 58.5 GPa (polycrystal, 295 K, sonic resonance)."], "ground_state": {"method": "r²SCAN", "program": "dft", "energy_above_hull_meV_per_atom": 0, "magnetic_order": "none"}, "run_times": {"this_property": ["r²SCAN relaxation in a fixed cell for the elastic constants, 9 runs (14 atoms, 120 k-points): from 7 s (1 step) to 40 s (7 steps) on 16 vCPUs, summing to 3.1 min."]}}